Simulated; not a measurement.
{"formula": "YSc2Zn2", "space_group": "Cmcm", "property": "Bader charges", "method": {"name": "r²SCAN, with Bader's analysis of the density", "program": "our DFT code", "known_error": "In our tests on over 100 crystals, our DFT code's and VASP's mean charges of an element differed by 0.01 e in the median, and by about 0.3 e at most, in perchlorates, where our DFT code's match a calculation with all the electrons."}, "notes": ["Sites are numbered by element in the order of the structure's list, and are given only where an element's atoms differ by 0.05 e or more.", "A Bader charge is not an oxidation state: in a salt it's usually smaller, and in an alloy it also counts how the atoms share the space.", "Our own script averages the atoms' charges, and gives any maximum of the density on a bond between two like atoms of a non-metal or metalloid to those atoms.", "Electrons between the atoms, as in an electride, count as an atom's unless the density has a maximum there."], "caution": "Some of these results are doubtful; see the notes after them.", "values": {"mean_charges_e": {"Y": 1.36, "Sc": null, "Zn": -1.6}, "charges_of_unlike_sites_e": {"Zn1": -1.79, "Zn2": -1.41}, "mean_basin_volumes_Å3": {"Y": 18.0, "Sc": 15.7, "Zn": 27.4}, "electrons_outside_the_atoms_per_formula_unit": null}, "structure": {"cell": {"a": 3.439, "b": 25.271, "c": 4.92}, "sites": [["Y", "4c", 0, 0.1438, 0.25], ["Sc", "4c", 0, 0.7671, 0.25], ["Sc", "4c", 0, 0.9533, 0.25], ["Zn", "4c", 0, 0.3595, 0.25], ["Zn", "4c", 0, 0.544, 0.25]], "relaxed_in": "r²SCAN", "starting_structure": "a calculated one from the Alexandria database"}, "ground_state": {"method": "r²SCAN", "program": "our DFT code", "energy_above_hull_meV_per_atom": 43, "magnetic_order": "none"}, "notes_on_the_results": {"notes": ["The density has maxima away from the nuclei, whose 0.33 electrons per formula unit belong to no atom.", "Some are so faint that a small change of the density could remove them. Sc has +1.08 e with them and about +0.95 without, so its charge is not settled.", "The basins leave out 2% of the cell, where the density is under 0.001 electrons per bohr³ or belongs to no atom."]}, "run_times": {"this_property": ["Our DFT code, r²SCAN single point with Bader charges (10 atoms, 450 k-points): 48 s on 4 vCPUs (AMD EPYC)."]}}